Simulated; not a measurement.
{"formula": "K4EuP2S8", "space_group": "Ibam", "property": "relaxed structure and formation energy", "method": {"name": "r²SCAN+rVV10", "program": "dft", "known_error": "On compounds with a large volume per atom in our tests, it missed measured formation enthalpies by 0.06 eV per atom and volumes by 1.7% on average. Its competing phases and elements may have used any of our builds. Put on one zero, their energies agreed within 0.13 meV per atom in nine of ten, but about one magnetic run in fifty ended in another state."}, "notes": ["A learned potential took the relaxation's first steps, and DFT finished it. No distortion of lower symmetry was looked for, except any that an order of spins or orbitals brings, so the crystal may be unstable against one.", "The hull is built from a list of measured and predicted phases of these elements, in the same method. Most of those were relaxed by a learned potential and then loosely by DFT, which in a few left the potential's cell as it was.", "A label such as K1 counts that element's sites, in the structure's order.", "Our list of phases has no other structure of this formula, so none was compared.", "r²SCAN can make the volume of a compound of divalent Eu 5% too small.", "r²SCAN+rVV10 can choose the wrong magnetic order, or give one to a crystal that really has none."], "caution": "Some of these results are doubtful; see the notes after them.", "structure": {"cell": {"a": 8.722, "b": 17.993, "c": 9.676}, "sites": [["K", "8g", 0, 0.2425, 0.25], ["K", "8j", 0.122, 0.4175, 0], ["Eu", "4a", 0, 0, 0.25], ["P", "8j", 0.2042, 0.1292, 0], ["S", "8j", 0.0267, 0.8949, 0], ["S", "8j", 0.2457, 0.2403, 0], ["S", "16k", 0.2026, 0.4195, 0.3289]], "relaxed_in": "r²SCAN+rVV10", "before_relaxation": {"source": "a measured one from the Crystallography Open Database", "space_group": "Ibam", "cell": {"a": 8.813, "b": 18.293, "c": 9.741}, "sites": [["K", "8g", 0, 0.2425, 0.25], ["K", "8j", 0.1237, 0.4167, 0], ["Eu", "4a", 0, 0, 0.25], ["P", "8j", 0.2053, 0.1286, 0], ["S", "8j", 0.0238, 0.8941, 0], ["S", "8j", 0.2463, 0.2385, 0], ["S", "16k", 0.2018, 0.4194, 0.3305]]}}, "values": {"formation_energy_eV_per_atom": -1.275, "energy_above_hull_meV_per_atom": 0, "cohesive_energy_eV_per_atom": 3.79, "band_gap_eV": 0.83, "gap_is_direct": true, "least_direct_gap_eV": 0.83, "density_g_per_cm3": 2.74, "volume_Å3_per_atom": 25.31, "magnetic_order": "ferromagnetic", "kind_of_order_is_decided_in_this_method": false, "net_moment_μB_per_formula_unit": 7.0, "dimensions_of_bonding": 3, "is_polar": false, "nearest_neighbours_Å": {"P–S": 2.03, "Eu–S": 3.07, "K–S": 3.09}, "neighbours": {"K1": "10 S at 3.23 to 3.98 Å", "K2": "8 S at 3.09 to 3.44 Å", "Eu": "8 S (4 at 3.07 and 4 at 3.08 Å)", "P": "4 S (1 at 2.03, 2 at 2.04 and 1 at 2.06 Å)", "S1": "1 P at 2.06 Å, 2 Eu at 3.08 Å and 3 K (1 at 3.09 and 2 at 3.47 Å)", "S2": "1 P at 2.03 Å and 5 K (2 at 3.23, 2 at 3.30 and 1 at 3.37 Å)", "S3": "1 P at 2.04 Å, 1 Eu at 3.07 Å and 5 K at 3.26 to 3.98 Å"}, "shortest_distances_of_other_pairs_Å": {"K–P": 3.63, "K–K": 3.65}, "lowest_mixture_of_other_formulas": [{"formula": "K3PS4", "space_group": "Pnma", "share_of_atoms": 0.533, "formation_energy_eV_per_atom": -1.195, "structure_is_from": "the Materials Project"}, {"formula": "KEuPS4", "space_group": "Pnma", "share_of_atoms": 0.467, "formation_energy_eV_per_atom": -1.352, "structure_is_from": "the Materials Project"}], "energy_above_that_mixture_meV_per_atom": -6}, "measured": ["Measured at 168 K: a = 8.813 Å, b = 18.293 Å and c = 9.741 Å (Evenson and Dorhout, Inorganic Chemistry, 2001; COD 4319726). The relaxed volume is 3.3% smaller. In the measured cell, the relaxed fractional coordinates put every atom within 0.04 Å of its measured place.", "Measured: volume 26.17 Å³/atom (168 K, diffraction)."], "notes_on_the_results": {"notes": ["The lowest orders that were compared lie within 1 meV per magnetic atom of each other, so in this method the crystal would order only below about 10 K, if at all, unless other pairs of spins couple more strongly.", "Through its 8 S, Eu shares edges with 2 Eu and 4 P. Through its 4 S, P shares edges with 2 Eu. That count leaves out K.", "The formation energy is relative to bcc K, distorted bcc Eu (antiferromagnetic in r²SCAN+rVV10), black P (measured enthalpies usually start from red P or else from white P, which lies higher) and orthorhombic S₈.", "The relaxed crystal is itself among the listed phases, one from the Materials Project, and the Materials Project or the COD lists a sample in its space group.", "The magnetic order is undecided, since the lowest states are too close to rank with confidence.", "The band gap is direct, at a point near k = (0.33, 0, 0). Both edges of the gap belong to the majority spin. The valence bands are as high at Γ, to within 0.01 eV. r²SCAN puts europium's filled 4f states too high, so the real gap may be much wider than r²SCAN's. Here k is in the reciprocal axes of the conventional cell."]}, "run_times": {"relaxation_and_ground_state": ["The learned potential PET-OMat, first guess at the structure, which DFT may not use (30 atoms): 11 s on 4 vCPUs (Intel Xeon).", "r²SCAN+rVV10 single point, 16 runs (spin-polarised): from 13 s (30 atoms, 16 k-points) to 82 s (60 atoms, 40 k-points) on 16 vCPUs (AMD EPYC), summing to 9.7 min.", "r²SCAN+rVV10 relaxation (30 atoms, 32 k-points, spin-polarised, 8 steps): 52 s on 16 vCPUs (AMD EPYC).", "r²SCAN+rVV10 single point with band energies, 2 runs (30 atoms, 80 k-points, spin-polarised): 50 s (bands at 31 k-points) and 2.7 min (bands at 61 k-points) on 16 vCPUs.", "Together these used 3.8 vCPU-hours."]}}